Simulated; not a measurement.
{"material": "amorphous SiO₂/largely crystalline HfO₂ with an oxide layer of 75% Li and 25% Y", "family": "dipole layers between amorphous silica and largely crystalline hafnia", "design": {"dopant": "Y", "codopant": "Li", "share": 75}, "added_cations_1e14_per_cm2": {"Li": 5.44, "Y": 1.81}, "method": "Learned potentials made this structure. NEP89 quenched the two films, and PET-MAD relaxed them, and then, with every mass set to 25 u, melted the middle of the stack at 5000 K, held it at 3200 K for 4.5 ps, cooled it to 1400 K in 9 ps and then to 100 K, and relaxed it. r²SCAN at 500 eV (PAW, Γ point, dipole correction) then relaxed it for up to 12 steps, towards 0.12 eV/Å. Atoms tagged 0 stayed where the potentials put them, and those tagged 2 moved as one body. The undoped stacks' and crystalline oxides' values were calculated beforehand in the DFT code, with the same PAW files. A threshold shift is the vacuum step of a blank, which is the same stack with a layer of HfO₂, less this stack's.", "check_against_measurements": "This method missed its check: for six elements, differences between mean shifts were 0.32 V off, where 0.25 was allowed and predicting no change gives 0.44. That supports a large change's direction, and not its size. The other quantities are unchecked. No measured shift was compared for Li. Measured with Y alone, in other stacks: −0.14 V for 0.1 nm of its oxide, and −0.22 V for 0.7 nm (Zheng et al., IEEE Transactions on Electron Devices, 2022).", "limits": "There is no silicon channel, gate metal or fixed charge, and the layer was put at the interface by hand. The potentials have no explicit long-range electrostatics. PET-MAD's energies favour large dipoles more than r²SCAN's do, so it probably exaggerates differences between layers. The slab's free faces can set its gap. The melt's height is fixed by an assumed volume for each oxide, which the added thickness mostly repeats.", "note": "This is one small glass. Its step scatters from glass to glass by 0.6 to 1.2 V, depending on the layer, so only the mean of many is a prediction. A state's shares are as the DFT code divides it among the atoms, and another division would give other shares.", "zero_of_the_shifts": "The blank only adds HfO₂ to HfO₂, which should shift nothing, yet its vacuum step lies 0.26 ± 0.05 V from that of the stack with no layer, for an unknown cause. So the zero of these shifts is unsure by about that much, and those from the blank were mostly more negative than the measured ones.", "threshold_shift_of_all_cells_V": {"mean": -0.751, "standard_error": 0.082, "cells": 127, "mean_from_the_stack_with_no_layer": -0.49}, "r2SCAN": {"vacuum_step_hafnia_less_silica_eV": -1.397, "slab_gap_eV": 3.931, "highest_filled_state_shares": {"Si": 0.04, "O": 0.92, "Hf": 0.0, "Li": 0.03, "Y": 0.0}, "lowest_empty_state_shares": {"Si": 0.0, "O": 0.4, "Hf": 0.6, "Li": 0.0, "Y": 0.0}, "threshold_shift_V": -0.204, "largest_force_left_eV_per_angstrom": 0.085, "dopants": {"Li": {"effective_coordination_number": 2.94, "oxygen_bond_angstrom": 1.937, "share_of_its_oxygens_on_Si": 0.57, "share_of_its_oxygens_on_Hf": 0.5}, "Y": {"effective_coordination_number": 5.55, "oxygen_bond_angstrom": 2.283, "share_of_its_oxygens_on_Si": 0.69, "share_of_its_oxygens_on_Hf": 0.69}}, "Si_O_Si_bridges": 41, "oxygens_on_one_Si": 14, "O_O_bonds": 0}, "structure_from_the_learned_potentials": {"cell_angstrom": [10.5, 10.5, 28.0], "elements": "Si Si Si Si O Si O O O O O O O O Si O Si O O O O Si Si O Si O Si Si O Si O Si O O Si O O Si Si O Si O O O Si O Si O O O O O O O O Si O O O Si O O O O O O Si O O O Si O O O O Hf Hf Hf O O Hf O Hf O Hf O O Hf O O Hf Hf O O Hf Hf O O Hf Hf O O O O Hf O O Hf O Hf O O Hf O O O O O O O Hf O O O O Hf Hf O O O O O Hf Hf O O O O O O O O Hf Hf O Li Y O Li O Li O Li Li Y O O Li", "tags": "10110101010010101001100110010000001010010001110011011111001011010101111012222222211112211112212111111122111221212121221211121121221112221212222211111111111111", "positions_angstrom": [[6.776, 7.502, 12.99], [0.029, 0.477, 6.379], [4.739, 1.234, 11.185], [2.2, 2.212, 10.101], [0.359, 4.674, 5.739], [10.243, 3.635, 10.82], [9.82, 3.483, 7.761], [10.028, 9.232, 14.838], [0.684, 6.24, 7.949], [0.84, 0.811, 14.093], [0.181, 1.954, 5.727], [3.672, 9.9, 8.031], [10.005, 7.411, 10.422], [10.15, 7.222, 5.75], [4.531, 3.816, 9.677], [7.643, 7.976, 5.828], [10.261, 6.181, 9.36], [6.54, 6.491, 7.626], [8.519, 3.264, 5.459], [5.044, 10.446, 10.252], [2.901, 9.306, 12.925], [5.299, 6.483, 8.638], [2.772, 0.63, 7.429], [5.182, 1.1, 12.732], [10.015, 10.369, 13.663], [7.267, 3.893, 7.681], [9.726, 9.904, 8.899], [2.377, 6.308, 15.0], [4.418, 3.445, 8.13], [9.18, 8.419, 6.255], [9.658, 9.838, 5.579], [4.358, 3.107, 6.56], [4.987, 6.878, 5.548], [2.139, 1.494, 8.657], [0.238, 4.72, 13.666], [1.559, 10.446, 6.587], [5.498, 8.533, 13.008], [0.732, 6.16, 6.319], [6.57, 6.749, 6.038], [5.337, 8.007, 9.213], [3.713, 6.039, 6.21], [9.44, 8.628, 7.874], [3.912, 6.239, 7.814], [5.294, 2.623, 10.504], [4.247, 9.211, 9.473], [3.716, 7.033, 14.344], [8.556, 4.02, 8.636], [9.779, 0.637, 7.823], [7.954, 8.187, 12.1], [9.782, 5.974, 13.618], [2.232, 6.563, 5.817], [0.684, 2.351, 10.574], [5.268, 5.27, 9.758], [10.247, 9.448, 12.263], [8.779, 3.341, 10.114], [9.249, 8.667, 11.205], [7.074, 5.351, 5.388], [8.817, 5.601, 8.959], [10.201, 3.767, 12.419], [9.993, 3.36, 6.15], [0.434, 4.983, 10.234], [3.047, 1.352, 11.263], [3.708, 4.437, 5.862], [0.638, 9.732, 9.587], [3.584, 1.677, 6.471], [1.783, 5.26, 13.891], [7.146, 3.866, 6.056], [2.968, 3.658, 10.142], [3.006, 8.572, 10.17], [8.622, 9.727, 10.111], [4.034, 8.55, 13.767], [5.812, 2.971, 5.826], [7.591, 2.569, 18.632], [0.678, 6.53, 22.559], [7.682, 6.529, 22.552], [4.181, 10.41, 21.082], [5.931, 2.575, 22.182], [7.681, 10.412, 21.083], [5.931, 4.046, 20.79], [9.433, 6.574, 20.597], [9.43, 2.575, 22.189], [5.864, 10.406, 17.06], [6.286, 5.276, 14.575], [10.162, 0.492, 16.716], [0.779, 9.268, 16.6], [5.932, 6.573, 20.597], [9.432, 4.046, 20.798], [4.029, 3.628, 16.422], [7.481, 7.678, 18.372], [4.144, 5.384, 18.954], [4.103, 9.466, 17.14], [7.682, 5.16, 21.079], [7.677, 3.723, 22.61], [0.7, 5.774, 18.848], [0.681, 5.162, 21.085], [7.761, 3.907, 17.069], [4.088, 2.514, 18.2], [8.689, 0.77, 13.546], [0.688, 2.157, 15.949], [2.414, 1.33, 18.548], [1.42, 2.774, 17.698], [4.809, 3.994, 14.605], [2.428, 1.326, 20.6], [2.43, 9.298, 20.798], [9.32, 1.309, 18.464], [9.407, 2.77, 16.979], [6.057, 5.342, 16.677], [0.679, 10.413, 21.085], [5.933, 1.323, 20.599], [5.967, 6.415, 18.431], [2.427, 6.577, 20.601], [0.02, 3.605, 14.812], [4.181, 5.161, 21.081], [2.87, 5.488, 16.399], [4.183, 6.527, 22.555], [7.592, 3.866, 14.851], [9.43, 9.297, 20.793], [4.182, 3.72, 22.608], [4.116, 0.046, 18.942], [5.932, 9.295, 20.792], [5.912, 1.437, 18.353], [7.788, 0.105, 18.909], [7.676, 5.174, 18.924], [0.68, 1.28, 22.56], [2.208, 8.35, 17.822], [9.236, 6.604, 18.467], [2.431, 2.574, 22.185], [4.622, 7.664, 17.689], [7.679, 8.971, 22.61], [0.678, 8.972, 22.61], [0.642, 0.295, 19.027], [2.795, 2.434, 15.394], [2.511, 6.471, 18.368], [2.43, 7.825, 22.186], [4.182, 8.97, 22.609], [0.681, 3.723, 22.612], [1.29, 7.41, 15.462], [7.681, 1.28, 22.559], [9.876, 8.15, 17.373], [4.18, 1.278, 22.554], [2.431, 4.047, 20.796], [9.43, 1.326, 20.603], [5.931, 7.823, 22.182], [9.43, 7.824, 22.183], [6.317, 5.996, 12.676], [6.984, 0.176, 12.868], [9.338, 7.178, 15.231], [8.968, 5.609, 16.752], [8.934, 2.732, 13.827], [4.125, 9.575, 15.062], [6.179, 2.495, 14.74], [2.357, 0.193, 16.798], [1.79, 8.568, 8.793], [1.724, 9.303, 11.246], [3.077, 0.825, 13.788], [7.22, 7.305, 14.579], [5.979, 2.683, 16.642], [7.346, 9.332, 17.675]]}, "structure_after_r2SCAN": {"cell_angstrom": [10.5, 10.5, 28.0], "elements": "Si Si Si Si O Si O O O O O O O O Si O Si O O O O Si Si O Si O Si Si O Si O Si O O Si O O Si Si O Si O O O Si O Si O O O O O O O O Si O O O Si O O O O O O Si O O O Si O O O O Hf Hf Hf O O Hf O Hf O Hf O O Hf O O Hf Hf O O Hf Hf O O Hf Hf O O O O Hf O O Hf O Hf O O Hf O O O O O O O Hf O O O O Hf Hf O O O O O Hf Hf O O O O O O O O Hf Hf O Li Y O Li O Li O Li Li Y O O Li", "tags": "10110101010010101001100110010000001010010001110011011111001011010101111012222222211112211112212111111122111221212121221211121121221112221212222211111111111111", "positions_angstrom": [[6.606, 7.326, 12.731], [0.029, 0.477, 6.379], [4.654, 1.221, 11.217], [2.176, 2.206, 10.096], [0.359, 4.674, 5.739], [10.177, 3.546, 10.762], [9.82, 3.483, 7.761], [9.917, 9.076, 14.679], [0.684, 6.24, 7.949], [0.651, 0.769, 13.93], [0.181, 1.954, 5.727], [3.672, 9.9, 8.031], [10.011, 7.387, 10.378], [10.15, 7.222, 5.75], [4.5, 3.81, 9.681], [7.643, 7.976, 5.828], [10.272, 6.143, 9.356], [6.54, 6.491, 7.626], [8.519, 3.264, 5.459], [4.981, 10.429, 10.292], [2.718, 9.231, 12.792], [5.299, 6.483, 8.638], [2.772, 0.63, 7.429], [5.087, 1.041, 12.769], [9.865, 10.254, 13.556], [7.267, 3.893, 7.681], [9.726, 9.904, 8.899], [2.203, 6.145, 14.71], [4.418, 3.445, 8.13], [9.18, 8.419, 6.255], [9.658, 9.838, 5.579], [4.358, 3.107, 6.56], [4.987, 6.878, 5.548], [2.139, 1.494, 8.657], [0.088, 4.636, 13.476], [1.559, 10.446, 6.587], [5.32, 8.345, 12.676], [0.732, 6.16, 6.319], [6.57, 6.749, 6.038], [5.336, 8.008, 9.216], [3.713, 6.039, 6.21], [9.44, 8.628, 7.874], [3.912, 6.239, 7.814], [5.231, 2.609, 10.542], [4.222, 9.192, 9.476], [3.552, 6.873, 14.063], [8.556, 4.02, 8.636], [9.779, 0.637, 7.823], [7.852, 8.062, 11.973], [9.632, 5.882, 13.292], [2.232, 6.563, 5.817], [0.638, 2.297, 10.494], [5.254, 5.256, 9.74], [10.153, 9.362, 12.174], [8.71, 3.284, 10.074], [9.167, 8.589, 11.129], [7.074, 5.351, 5.388], [8.817, 5.601, 8.959], [10.048, 3.556, 12.356], [9.993, 3.36, 6.15], [0.38, 4.922, 10.254], [2.982, 1.347, 11.271], [3.708, 4.437, 5.862], [0.636, 9.733, 9.571], [3.584, 1.677, 6.471], [1.646, 5.152, 13.543], [7.146, 3.866, 6.056], [2.929, 3.66, 10.125], [2.972, 8.509, 10.12], [8.581, 9.69, 10.059], [3.888, 8.387, 13.489], [5.812, 2.971, 5.826], [7.403, 2.269, 18.27], [0.493, 6.102, 22.158], [7.496, 6.102, 22.15], [3.996, 9.983, 20.68], [5.745, 2.148, 21.78], [7.495, 9.985, 20.682], [5.745, 3.618, 20.388], [9.247, 6.146, 20.195], [9.244, 2.147, 21.787], [5.724, 10.029, 16.775], [6.006, 5.034, 14.194], [9.944, 0.302, 16.4], [0.546, 9.075, 16.556], [5.746, 6.146, 20.195], [9.246, 3.618, 20.396], [3.977, 3.517, 16.277], [7.276, 7.347, 18.069], [3.941, 4.946, 18.499], [3.944, 9.11, 16.83], [7.496, 4.733, 20.677], [7.491, 3.295, 22.208], [0.507, 5.423, 18.426], [0.496, 4.735, 20.683], [7.491, 3.619, 16.675], [3.867, 2.192, 17.922], [8.512, 0.605, 13.42], [0.428, 2.046, 15.698], [2.233, 1.016, 18.155], [0.749, 2.241, 17.75], [4.531, 3.747, 14.323], [2.242, 0.898, 20.198], [2.244, 8.871, 20.396], [9.174, 1.121, 18.092], [9.076, 2.508, 16.501], [5.767, 5.025, 16.315], [0.493, 9.985, 20.683], [5.747, 0.895, 20.197], [5.783, 6.104, 18.084], [2.241, 6.149, 20.199], [-0.082, 3.672, 14.745], [3.995, 4.734, 20.679], [2.7, 5.286, 16.067], [3.997, 6.1, 22.153], [7.305, 3.631, 14.446], [9.244, 8.87, 20.391], [3.996, 3.293, 22.206], [3.927, -0.315, 18.58], [5.746, 8.867, 20.391], [5.769, 1.072, 18.01], [7.641, -0.186, 18.546], [7.463, 4.817, 18.527], [0.494, 0.852, 22.158], [2.06, 8.076, 17.592], [9.041, 6.238, 18.079], [2.245, 2.147, 21.783], [4.398, 7.293, 17.362], [7.494, 8.544, 22.208], [0.492, 8.545, 22.209], [0.511, -0.317, 18.562], [2.508, 2.346, 15.464], [2.318, 6.17, 17.996], [2.244, 7.397, 21.784], [3.996, 8.542, 22.207], [0.495, 3.295, 22.21], [1.103, 7.185, 15.251], [7.495, 0.852, 22.157], [9.614, 7.851, 17.09], [3.994, 0.851, 22.152], [2.245, 3.62, 20.394], [9.244, 0.898, 20.201], [5.745, 7.396, 21.78], [9.244, 7.396, 21.781], [6.184, 5.826, 12.339], [6.825, -0.038, 12.805], [9.132, 7.039, 14.921], [8.678, 5.358, 16.341], [8.674, 2.571, 13.55], [4.115, 9.352, 14.797], [5.853, 2.244, 14.273], [2.249, -0.108, 16.375], [1.784, 8.584, 8.737], [1.626, 9.216, 11.166], [2.929, 0.639, 13.877], [6.96, 7.085, 14.331], [5.763, 2.362, 16.31], [7.274, 9.009, 17.332]]}, "run_times": ["melt and quench of 2 cells with the learned potential PET-MAD, 64 runs (158 atoms): 1,985 to 5,179 s each on 4 vCPUs (AMD EPYC, Intel Xeon).", "r²SCAN relaxation, 127 runs (158 atoms): 90 to 595 s each on 16 vCPUs (AMD EPYC, Intel Xeon).", "HSE06 single point, 4 runs (158 atoms): 403 to 1,016 s each on 16 vCPUs (AMD EPYC, Intel Xeon)."]}